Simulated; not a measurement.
{"material": "LaZn₅ on AlN(0001)", "family": "contacts to nitride semiconductors", "design": {"semiconductor": "AlN", "face": "(0001)", "contact": "LaZn5"}, "name": "LaZn₅ on AlN(0001)", "semiconductor": "AlN", "semiconductor_face": "(0001)", "contact": "LaZn5", "contact_structure": "relaxed from COD 2233312", "contact_space_group": "P6/mmm", "spin": "none, so any magnetic order is left out", "terminating_element": null, "segregated_element": null, "method": "Periodic cells of alternating semiconductor and contact, each with two interfaces and its own orientation of the contact, which takes the strain. The learned potential PET-MAD chose each cell's endings and arrangement. Our DFT code then relaxed all but the semiconductor's middle in r²SCAN (PAW, 480 eV). A barrier joins r²SCAN's Fermi level to the bulk's HSE06 band edges through the electrostatic potential in that middle, with spin–orbit coupling in the valence edge. It is the named face's, and the interface energy is the mean of that face's and the opposite one's. The interface energy is against the bulk semiconductor and the strained contact, whose strain energy is the learned potential's, at the chemical potentials given, which are in the middle of any range that is left free, and against the pure element for any added atoms. That with no reservoir has each cell at the potentials that favour it least, of those that the two crystals allow. A relaxation has settled once its forces are under 0.12 eV/Å and the next step promises under 0.03 eV, or once they are under 0.35 eV/Å and two steps have gained under 0.03 eV.", "check_against_measurements": {"summary": "This method failed its comparison with measurements on such contacts. Against published electron barriers of 13 contacts on GaN and AlN, it was 1.16 eV off (root mean square), though studies of n-type and p-type layers differ by more than that among themselves. Within one study, the difference between two contacts was 1.00 eV off, which is worse than the 0.42 eV of predicting none. AlGaN₂, BN, most compounds and interface energies are unchecked. That comparison came before the search was made to favour stoichiometric faces, and a rerun of most of its cases was still worse than predicting none. The calculated gaps of GaN and AlN are 3.15 and 5.61 eV, against a measured 3.43 (Liu et al., MRS Proceedings) and 6.02 (Physical Review B 82, 075208, 2010). So these values are this method's, and aren't known to be a real contact's.", "properties": {}}, "notes": ["with one cell, the barrier is that of the arrangement found, and another search could give a different one", "on this polar face the barrier is rough, as the potential's slope in the semiconductor's middle is followed in a straight line to the face", "every interface is clean and at 0 K; the search lets the outer 3 to 4 Å of each crystal mix, which for a reactive metal can take up most or all of the contact, as that may be only 11 Å thick", "the search is short and can miss the lowest arrangement, and the barriers have no image lowering or band bending", "the k-mesh is shifted to leave out the zone's centre, so states at a band's very edge aren't sampled; a negative barrier means that the Fermi level lies in the band, and its size is rough", "VASP supplied the band edges' small steps from the k-mesh to the true extrema, and the spin–orbit shift", "in choosing the cells, any more or less N than a stoichiometric face has was priced at whichever end of the semiconductor's range of chemical potentials favours it least", "the search could add or remove outer atoms, so the element that meets the contact needn't be the one that usually ends this face"], "electron_barrier_eV": 1.76, "hole_barrier_eV": 3.85, "hse06_band_gap_eV": 5.61, "interface_energy_J_per_m2": 1.73, "interface_energy_with_no_reservoir_J_per_m2": 1.94, "values_are": "means over the cells", "cells_without_a_result": 0, "barrier_standard_error_eV": 0.27, "barrier_standard_error_is": "from the 0.27 eV by which such a contact's cells usually scatter", "chemical_potentials_against_the_elements_eV": {"Al": -1.63, "N": -1.63, "La": -1.05, "Zn": -0.21}, "cells": [{"contact_face": "(0001)", "contact_strains_percent": [-0.8, -0.8], "area_angstrom2": 25.1, "formula": "Al27La4N27Zn17", "electron_barrier_eV": 1.76, "hole_barrier_eV": 3.85, "interface_energy_J_per_m2": 1.73, "rough_electron_barrier_at_the_opposite_face_eV": 2.97, "k_mesh": [6, 6, 1], "largest_force_eV_per_angstrom": 0.032, "relaxation_settled": true, "thickest_mixed_layer_angstrom": 0.0, "contact_atoms": 21, "contact_atoms_over_3.6_angstrom_from_the_semiconductors": 15, "structure_from_the_learned_potential": {"lattice_angstrom": [[0.0, 5.38, 0.0], [-4.659, -2.69, 0.0], [1.53, 2.688, 37.673]], "species": ["Zn", "Zn", "Zn", "La", "Zn", "Zn", "N", "N", "N", "Al", "Al", "Al", "N", "N", "N", "Al", "Al", "Al", "N", "N", "N", "Al", "Al", "Al", "N", "N", "N", "Al", "Al", "Al", "N", "N", "N", "Al", "Al", "Al", "N", "N", "N", "Al", "Al", "Al", "N", "N", "N", "Al", "Al", "Al", "N", "N", "N", "Al", "Al", "Al", "N", "N", "N", "Al", "Al", "Al", "Zn", "Zn", "La", "Zn", "Zn", "Zn", "La", "Zn", "Zn", "Zn", "Zn", "Zn", "La", "Zn", "Zn"], "cartesian_positions_angstrom": [[-0.791, 1.352, -14.343], [-0.791, 4.043, -14.343], [-3.12, 2.698, -14.343], [-3.119, 0.009, -12.533], [-4.672, -2.68, -12.294], [-1.568, 2.697, -12.294], [-4.659, 2.686, -10.293], [-1.553, 2.686, -10.293], [-3.108, -0.003, -10.194], [-1.542, 4.473, -9.657], [-0.012, 1.782, -9.656], [-3.106, 1.804, -9.654], [-1.542, 4.475, -7.773], [-0.011, 1.784, -7.772], [-3.106, 1.805, -7.771], [-3.106, -0.001, -7.189], [-1.552, 2.688, -7.158], [-4.659, -2.692, -7.158], [-3.106, -0.002, -5.288], [0.0, -0.001, -5.27], [-1.553, 2.689, -5.27], [0.002, 1.793, -4.677], [-1.556, 4.483, -4.677], [-3.106, 1.789, -4.677], [0.0, 1.793, -2.781], [-1.553, 4.483, -2.781], [-3.106, 1.793, -2.781], [-3.106, 0.0, -2.193], [0.0, 0.0, -2.193], [-1.553, 2.69, -2.193], [-3.106, 0.0, -0.294], [0.0, 0.0, -0.294], [-1.553, 2.69, -0.294], [0.0, 1.793, 0.294], [-1.553, 4.483, 0.294], [-3.106, 1.793, 0.294], [0.0, 1.793, 2.193], [-1.553, 4.483, 2.193], [-3.106, 1.793, 2.193], [-3.106, 0.0, 2.781], [0.0, 0.0, 2.781], [-1.553, 2.69, 2.781], [-3.106, 0.001, 4.7], [-0.0, 0.0, 4.7], [-1.553, 2.69, 4.683], [-0.007, 1.798, 5.258], [-1.554, 4.475, 5.258], [-3.099, 1.798, 5.259], [-0.016, 1.804, 7.179], [-1.552, 4.466, 7.18], [-3.09, 1.804, 7.181], [0.0, 0.003, 7.703], [-3.106, 0.001, 7.703], [-1.552, 2.692, 7.781], [-0.002, 0.003, 9.598], [-3.108, 0.0, 9.598], [-1.555, 2.691, 9.82], [-3.17, 1.76, 10.247], [-1.555, -0.824, 10.254], [-4.6, -0.93, 10.26], [-0.032, -0.007, 12.539], [-3.142, 0.01, 12.539], [-1.584, 2.695, 13.011], [-1.59, 0.008, 14.859], [-3.92, 1.35, 14.86], [-3.913, -1.342, 14.86], [-1.588, 2.694, 17.01], [-0.037, 0.001, 17.016], [-3.142, 0.005, 17.016], [-1.589, 0.004, 19.12], [-3.92, -1.34, 19.12], [-3.917, 1.35, 19.12], [-1.59, 2.694, 21.192], [-0.038, 0.001, 21.243], [-3.144, 0.004, 21.243]]}, "structure_relaxed_in_r2scan": {"lattice_angstrom": [[0.0, 5.38, 0.0], [-4.659, -2.69, 0.0], [1.508, 2.699, 37.72]], "species": ["Zn", "Zn", "Zn", "La", "Zn", "Zn", "N", "N", "N", "Al", "Al", "Al", "N", "N", "N", "Al", "Al", "Al", "N", "N", "N", "Al", "Al", "Al", "N", "N", "N", "Al", "Al", "Al", "N", "N", "N", "Al", "Al", "Al", "N", "N", "N", "Al", "Al", "Al", "N", "N", "N", "Al", "Al", "Al", "N", "N", "N", "Al", "Al", "Al", "N", "N", "N", "Al", "Al", "Al", "Zn", "Zn", "La", "Zn", "Zn", "Zn", "La", "Zn", "Zn", "Zn", "Zn", "Zn", "La", "Zn", "Zn"], "cartesian_positions_angstrom": [[-0.781, 1.346, -14.341], [-0.781, 4.037, -14.353], [-3.109, 2.693, -14.341], [-3.11, 0.002, -12.568], [-4.66, -2.684, -12.25], [-1.559, 2.686, -12.25], [-4.661, 2.691, -10.247], [-1.554, 2.69, -10.247], [-3.107, 0.001, -10.199], [-1.551, 4.482, -9.658], [-0.006, 1.792, -9.658], [-3.108, 1.799, -9.658], [-1.546, 4.479, -7.752], [-0.008, 1.79, -7.752], [-3.106, 1.802, -7.752], [-3.107, 0.0, -7.187], [-1.554, 2.69, -7.165], [-4.659, -2.689, -7.165], [-3.106, 0.0, -5.274], [-0.001, -0.0, -5.263], [-1.553, 2.69, -5.263], [0.001, 1.794, -4.685], [-1.555, 4.484, -4.685], [-3.106, 1.792, -4.685], [0.0, 1.793, -2.781], [-1.553, 4.483, -2.781], [-3.106, 1.793, -2.781], [-3.106, 0.0, -2.193], [0.0, 0.0, -2.193], [-1.553, 2.69, -2.193], [-3.106, 0.0, -0.294], [0.0, 0.0, -0.294], [-1.553, 2.69, -0.294], [0.0, 1.793, 0.294], [-1.553, 4.483, 0.294], [-3.106, 1.793, 0.294], [0.0, 1.793, 2.193], [-1.553, 4.483, 2.193], [-3.106, 1.793, 2.193], [-3.106, 0.0, 2.781], [0.0, 0.0, 2.781], [-1.553, 2.69, 2.781], [-3.105, -0.001, 4.69], [0.001, -0.001, 4.69], [-1.552, 2.689, 4.674], [-0.007, 1.797, 5.266], [-1.552, 4.473, 5.266], [-3.097, 1.797, 5.266], [-0.014, 1.801, 7.171], [-1.55, 4.464, 7.171], [-3.088, 1.8, 7.171], [0.003, -0.001, 7.722], [-3.104, -0.002, 7.723], [-1.551, 2.688, 7.809], [0.005, -0.001, 9.6], [-3.102, -0.005, 9.6], [-1.551, 2.688, 9.805], [-3.167, 1.751, 10.286], [-1.547, -0.824, 10.287], [-4.593, -0.935, 10.284], [-0.046, 0.002, 12.614], [-3.142, 0.024, 12.615], [-1.595, 2.704, 13.052], [-1.602, 0.006, 14.94], [-3.922, 1.365, 14.94], [-3.934, -1.33, 14.942], [-1.6, 2.702, 17.083], [-0.048, 0.01, 17.091], [-3.151, 0.014, 17.091], [-1.6, 0.014, 19.183], [-3.929, -1.333, 19.186], [-3.931, 1.355, 19.183], [-1.601, 2.701, 21.255], [-0.048, 0.009, 21.291], [-3.152, 0.013, 21.291]]}}], "notes_on_the_results": {"notes": ["the search could add or remove atoms at the chemical potentials given, as if from a reservoir, and the interface energy includes what that gained; had the two crystals been their only source, with pure elements left over, the same cells would give 1.94 J/m², or less if those elements reacted in turn"]}, "run_times": ["structure search with the learned potential PET-MAD (75 atoms): 418 s on 16 vCPUs (Intel Xeon).", "r²SCAN relaxation in our DFT code (75 atoms): 378 s on 16 vCPUs (Intel Xeon).", "r²SCAN single point in our DFT code (75 atoms): 282 s on 16 vCPUs (Intel Xeon)."]}